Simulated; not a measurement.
{"fragment": "CH3C(O)NCH", "formula": "C3H4NO", "face": "Ru(0001)", "about": "Part of a network of reactions for the thermal atomic layer deposition of Ru on itself. The slab was cut from the crystal at rev-vdW-DF2's lattice (a = 2.711, c = 4.276 Å), and is 6.4 Å thick, with its lowest 50% of atoms held. In rev-vdW-DF2's tests of this slab with Cl, CO and an adatom, a finer k-mesh than the energies' moved an energy of adsorption by up to 0.01 eV (0.5%), a wider cell (where the site was the same) by 0.01 eV (0.6%), and more held layers by 0.07 eV (3.3%), where the percentages are of those energies' mean size.", "method": "Plane-wave PAW DFT. rev-vdW-DF2 made the structures and vibrations, from starts that learned potentials proposed, and r²SCAN+rVV10, optB88-vdW and RPBE are single points on those structures. optB88-vdW is close kin to rev-vdW-DF2, so their agreement shows little, and RPBE has no dispersion, so it binds large fragments too weakly. A star marks what is adsorbed. Each fragment is alone in its cell on a clean face, where a film that grows is crowded and rough. Energies are electronic, with no zero-point energy unless they say so. The slab is Ru64, with its lowest 32 atoms held, in a cell of 1.02 nm² by 25 Å, with a dipole correction. Its k-mesh is 2×2 shifted for structures and 3×3 shifted for energies, which are extrapolated from a Gaussian smearing of 0.2 eV. Each energy had a search for lower electronic states. rev-vdW-DF2's also tested for a magnet, and the other methods have spin only where it found one. Free molecules and solids were relaxed in rev-vdW-DF2 too, in cells and meshes of their own, and each method has one cutoff for them and the slab. Atoms count as bonded within 1.22 times the sum of their covalent radii plus 0.1 Å, and hollows of different stacking aren't told apart. Wavenumbers are with the slab held still, so by the reduced mass the stretch of a bond to one of its atoms is too low, by up to about half where that atom is much the lighter.", "search": "The learned potential PET-MAD relaxed 64 starts, which were made by docking it at random sites. It then tried 32 changes to the lowest. Another learned potential relaxed 96 more starts. DFT relaxed 3 of the proposed structures.", "known_errors": ["Against 9 binding energies of H, O and small molecules on Ru, Rh and Ir, derived from measurements, the mean absolute error was 0.33 eV (29% of the mean size) in rev-vdW-DF2, 0.49 (43%) in r²SCAN+rVV10, 0.33 (29%) in optB88-vdW and 0.29 (25%) in RPBE. In rev-vdW-DF2, all of them were too strong. RPBE's error is mostly that of NH₃ and two alkanes, which it binds too weakly or not at all. In rev-vdW-DF2, 7 differences between them of over 0.2 eV (0.61 on average) were 25% off, and 100% had the right sign. So rev-vdW-DF2 missed our pass mark (0.2 eV and 25%, with differences under 50% off and 85% right in sign). Trends between faces are barely tested. No measured case had a halogen, a precursor or a large ligand, or was on Mo or a compound.", "A random 75 early fragments were searched again, about three times as hard and from another seed. In rev-vdW-DF2 that found a state over 0.1 eV lower (3% of a mean formation energy) in 6 of them, by at most 0.8 eV. The larger ones among them had had about 50 to 65 starts on PET-MAD, where later ones have 112."], "formation_energy_eV": {"reaction": "3 CH4(g) + NH3(g) + H2O(g) → CH3C(O)NCH* + 6.5 H2(g)", "rev-vdW-DF2": 2.61, "r²SCAN+rVV10": 2.95, "optB88-vdW": 2.58, "RPBE": 4.32, "range": "1.74 eV, 56% of their mean size (0.37 eV without RPBE)", "signs": "agree"}, "in_rev-vdW-DF2": {"bonded": "C to 2 Ru; N to 2 Ru; O to 1 Ru", "bonds_to_the_slab_Å": {"C1–Ru(s)": [2.03, 2.22], "N3–Ru(s)": [2.14, 2.15], "O9–Ru(s)": [2.17]}, "own_bonds_Å": {"C1–H2": 1.1, "C1–N3": 1.39, "N3–C4": 1.38, "C4–C5": 1.49, "C5–H6": 1.09, "C5–H7": 1.1, "C5–H8": 1.1, "C4–O9": 1.26}, "bader_charge_e": -0.68, "bader_charges_e": {"C1": 0.1, "H2": 0.05, "N3": -1.15, "C4": 1.24, "C5": 0.02, "H6": 0.05, "H7": 0.05, "H8": 0.05, "O9": -1.09}, "work_function_eV": {"clean": 5.3, "with_it": 4.25}, "d_band_centre_of_the_bonded_atoms_when_clean_eV": -1.46, "largest_move_of_a_slab_atom_Å": 0.08, "wavenumbers_cm-1": "58 120 144 164 218 244 264 345 510 528 580 628 715 825 972 1001 1157 1166 1271 1345 1403 1421 1502 2944 2980 3003 3070", "poses_and_their_eV_above_it_on_the_structures_mesh": [["C to 2 Ru; N to 2 Ru; O to 1 Ru", 0.0], ["C to 2 Ru; N to 2 Ru", 0.45], ["C to 3 Ru; H to 1 Ru; N to 1 Ru; O to 1 Ru", 0.48]], "structure_Å": "C1 0.00 0.00 1.68; H2 -0.61 -0.29 2.55; N3 0.61 1.25 1.70; C4 0.50 2.28 2.62; C5 0.27 1.97 4.06; H6 0.33 2.88 4.65; H7 -0.74 1.53 4.17; H8 0.99 1.22 4.41; O9 0.63 3.46 2.20; Ru(s) 0.61 -1.06 0.06; Ru(s) -0.78 1.32 0.08; Ru(s) 1.95 1.31 0.02; Ru(s) 0.61 3.69 0.05"}, "run_times": ["a search for a fragment's poses with the learned potential PET-MAD (73 atoms): 292 s on 16 vCPUs (AMD EPYC).", "relaxations with a learned potential, and not DFT (73 atoms): 23 s on one shared H100.", "rev-vdW-DF2 relaxation of a slab, 4 runs (64 to 73 atoms): 29 to 236 s each on 16 vCPUs (AMD EPYC).", "rev-vdW-DF2 single point on a slab, with a search for lower electronic states, 3 runs (64 to 73 atoms): 18 to 319 s each on 16 vCPUs (AMD EPYC).", "r²SCAN+rVV10 single point on a slab, with a search for lower electronic states, 2 runs (64 to 73 atoms): 115 to 195 s each on 16 vCPUs (AMD EPYC).", "optB88-vdW single point on a slab, with a search for lower electronic states, 2 runs (64 to 73 atoms): 35 to 69 s each on 16 vCPUs (AMD EPYC).", "RPBE single point on a slab, with a search for lower electronic states, 2 runs (64 to 73 atoms): 31 to 63 s each on 16 vCPUs (AMD EPYC).", "rev-vdW-DF2 force constants of an adsorbate by finite differences in the DFT code, 2 runs (73 atoms): 583 to 674 s each on 16 vCPUs (AMD EPYC)."]}